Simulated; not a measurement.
{"formula": "Tl2Fe3S4", "space_group": "Ibam", "property": "surface energy and band edges", "of": {"face": "(0 0 1)", "terminations": ["1.5 Tl (out of 2 Tl), with S at 1.94 Å beneath it as cut", "0.5 Tl (out of 2 Tl), with S at 1.91 Å beneath it as cut"]}, "method": {"name": "r²SCAN on a slab", "program": "dft"}, "notes": ["The cut shares one plane's atoms unevenly between the two sides, and a face that ends in a whole plane can have very different values.", "The cut breaks 28.1 Tl–S (3.27 to 3.46 Å) bonds per nm², besides 5.3 Tl–Tl (3.66 to 3.79 Å) contacts, for the two new faces together.", "The slab's two sides differ, so its energy and stress are their means, and any pair of numbers is in the order of the terminations.", "The slab is bare and stoichiometric. A learned potential (PET-OMat) chose its cut.", "The values leave out spin–orbit coupling.", "The remaining notes are on the crystal's structure and ground state.", "r²SCAN's large moments can open a gap in a chalcogenide or pnictide of Fe, Co or Ni that is really a metal, as FeSe is, though a real gap may also be over twice as wide.", "r²SCAN can choose the wrong magnetic order, or give one to a crystal that really has none."], "caution": "Some of these results are doubtful; see the notes after them.", "values": {"mean_surface_energy_J_per_m2": null, "ionisation_energy_eV": null, "electron_affinity_eV": null}, "structure": {"cell": {"a": 5.397, "b": 10.543, "c": 13.666}, "sites": [["Tl", "8j", 0.237, 0.3759, 0], ["Fe", "4a", 0, 0, 0.25], ["Fe", "8g", 0, 0.2584, 0.25], ["S", "16k", 0.2389, 0.1285, 0.1487]], "relaxed_in": "r²SCAN", "starting_structure": "a measured one from the Crystallography Open Database", "slab": {"atoms": 108, "thickness_A": 20.5, "surface_cell": {"a": 10.79, "b": 10.54, "gamma": 90.0}}}, "ground_state": {"method": "r²SCAN", "program": "dft", "energy_above_hull_meV_per_atom": 0, "magnetic_order": "antiferromagnetic"}, "notes_on_the_results": {"notes": ["As cut, the slab has an electric field inside, from a polar cut or from charge that passes between its sides, and it wasn't relaxed. Another termination of this face needn't have one. Such a field tilts a slab's levels, and makes its energy depend on its thickness. So its figures are unreliable, and none is given as a value.", "The remaining notes are on the crystal's structure and ground state.", "In its magnetic order, a distortion strains the crystal by up to 0.4% and shifts atoms by up to 0.09 Å, which is averaged out in the structure that is given.", "The ground state's band edges weren't searched for again with spin–orbit coupling, so its gap with that may be too wide."], "on_the_method": {"known_error": "None applies, since it gives no value."}}, "run_times": {"this_property": ["The learned potential PET-OMat, first guess at the structure, which DFT may not use (36 atoms): 10 s on 4 vCPUs (AMD EPYC).", "The learned potential PET-OMat, screening and relaxations of candidate slabs, 6 runs: from 17 s (at most 96 atoms) to 9.2 min (at most 183 atoms, 6 faces) on 16 vCPUs, summing to 18 min.", "r²SCAN single point, 16 runs (spin-polarised): from 14 s (36 atoms, 45 k-points) to 13 min (108 atoms, 16 k-points, cell with vacuum) on 16 vCPUs, summing to 86 min.", "r²SCAN single point, 3 runs (spin-polarised, cell with vacuum): from 13 min (180 atoms, 18 k-points) to 27 min (108 atoms, 36 k-points) on 32 vCPUs (Intel Xeon), summing to 57 min.", "r²SCAN relaxation in a fixed cell, 8 runs (spin-polarised, cell with vacuum): from 2.5 min (72 atoms, 9 k-points, 7 steps) to 30 min (108 atoms, 6 k-points, 13 steps) on 16 vCPUs, summing to 1.7 h.", "r²SCAN relaxation in a fixed cell, 2 runs (180 atoms, 8 k-points, spin-polarised, cell with vacuum): 9.1 min (8 steps) and 11 min (6 steps) on 32 vCPUs (Intel Xeon).", "r²SCAN single point with band energies, 4 runs (spin-polarised): from 11 s (36 atoms, 12 k-points, bands at 1 k-point) to 20 min (108 atoms, 8 k-points, bands at 14 k-points, cell with vacuum) on 16 vCPUs (Intel Xeon), summing to 37 min.", "HSE06 single point with band energies (36 atoms, 12 k-points, bands at 2 k-points, spin-polarised): 48 s on 32 vCPUs (AMD EPYC).", "HSE06 single point, 2 runs (72 atoms, 4 k-points, spin-polarised, cell with vacuum): 35 to 38 min each on 16 vCPUs (Intel Xeon).", "HSE06 single point, out of memory, 2 runs (108 atoms, 6 k-points, spin-polarised, cell with vacuum): 75 s to 2.1 min each on 16 vCPUs (Intel Xeon).", "Together these used 127 vCPU-hours.", "These runs were for 5 cuts of its faces together."]}}